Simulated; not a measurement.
{"what": "Modifying a surface, as before an etch: added H, on bare 4H-SiC(11-20)", "coverage": "32 H atoms in the cell, which is 29.8 per nm², or 16 for each (1×1) cell of the unreconstructed face", "series": "The coverage changes, through 2, 4, 8, 12, 16, 20, 24 and 32 in the cell.", "method": "Plane-wave PAW DFT in our DFT code, with a smooth cutoff centred on 570 eV, a Γ-centred 3×3 mesh, a dipole correction, and Gaussian smearing of 0.02 eV, extrapolated to zero. Slabs and gases were relaxed in r²SCAN+rVV10. RPBE, rev-vdW-DF2 and HSE06 are single points on the r²SCAN+rVV10 structures and lattice, and of those only rev-vdW-DF2 has dispersion. The cell keeps the untreated lattice, so a modified layer can be strained. Energies have no zero-point, thermal or spin–orbit terms, and none is a barrier. Each slab's energy had a search for lower electronic states, spin-polarised ones included (a lighter one in HSE06). Each gas is the lowest of a few shapes, in each functional's own lowest spin, which needn't be the measured ground state.", "starting_surface": "C₅₆Si₅₆, over 107.2 Å². The slab was cut from the bulk crystal, with 7 atomic layers and a bare, relaxed back. The lowest 3 are held. The best arrangements from annealing with the learned potential PET-MAD-S were at most 0.01 eV lower in DFT.", "search": "Basin hopping with short anneals, on the learned potentials PET-MAD-XS and PET-MAD-S (1.6), which have no spin, tried 13,179 structures, with the added atoms on the surface, in its bonds and beneath it. From the lowest, 400 more were tried on another learned potential. The lowest structures with other added elements were also tried here, first on a learned potential. The surface's own atoms could move, but none was added or lost. A structure didn't count if a molecule had come off (but for a hydride that hydrogen bonds hold), if two like added atoms had bonded, if one lay among the held atoms, or if it stood over 6 Å above the starting top. DFT calculated 20 of them and relaxed 20, with PET-MAD-S choosing the optimiser's steps. The lowest in this cell needn't be the real surface's form, nor one that it can reach.", "known_errors": "This kind's check against measurements passed for structures, and missed for energies and levels. In r²SCAN+rVV10, 25 bond lengths of adatoms on metals, Si and Ge were off by a mean 1.3% (0.03 Å), and the commonest site was right in all 30 layers, though for I on Ni(100) the lowest structure was a rebuilt one, and not the measured overlayer. It overbound H, O, Cl and I on metals by a mean 12% of the bond to the free atom (0.41 eV in 14 cases, against a mark of 8%), and by 28% in the four with a halogen. On those 14, rev-vdW-DF2 erred by 12% and RPBE by 5%. They take the lowest calculated coverage, which can be below the measured one. In r²SCAN+rVV10, eight changes of a work function, ionisation energy or electron affinity were off by a mean 38% (0.51 eV, against a mark of 25%), and 11 of 12 measured signs were right. The largest error was 87% (2.6 eV), for O on diamond, where the search found a rebuilt layer that the real surface needn't have. No binding energy was checked on a semiconductor. Against nine measured enthalpies of reactions among main-group gases, the bare electronic energies were off by a mean 2% (0.16 eV) in r²SCAN+rVV10, 8% in RPBE, 5% in rev-vdW-DF2 and 2% in HSE06. Against four of tungsten's fluorides, which also lack spin–orbit coupling, r²SCAN+rVV10 overbound by a mean 7% (0.9 eV). Removal energies haven't been checked against measurements, and aren't etch rates. They can jump by several eV between coverages, with how well the hole heals. Of about 1,600 whose remaining atoms another calculation also reached, a fifth were over 10% lower with the rest in its lowest known form. RPBE's removal energies can be far below the others'. In one test each on Si, TiN and HfO₂, relaxing the slabs in RPBE at its own volume raised them by 1, 5 and 19% (up to 0.65 eV), which closed under a fifth of that difference. A second search, twice as hard and from another seed, ended over 0.05 eV a cell above or below the first in 3 of 78 plain overlayers, and in 33 of 76 rebuilt layers. Those 33 differed by a median 3% of the mean reaction energy (0.04 eV), and four by over 10%. On the same structures and one k-point, VASP differed from our DFT code by a mean 0.7% in both 173 reaction energies (0.01 eV) and 100 removal energies (0.03 eV). Lower structures can still have been missed. A rebuilt layer's shift of levels depends on the structure that its search ended in, which all the methods share. In 76 such layers a second search moved it by a mean 22% (0.24 eV) in r²SCAN+rVV10, and by up to 2 eV, with a change of sign. It moved 78 plain overlayers' shifts by a mean 4%, and seven of those by 0.05 to 0.5 eV.", "lowest_structure_in_r²SCAN+rVV10": "Back bonds broken in the cell: 12. Added atoms that lie beneath a neighbour: 2. Atoms other than H, N, O, S and halogens that lie over 1.2 Å from the starting places that they best match: 2 C (up to 3.5 Å; 2 lifted by over 1.5 Å, and at most 2.2) and 4 Si (up to 4.4 Å; 4 lifted by over 1.5 Å, and at most 4.0). New bonds among the surface's own atoms: 4 C–Si.", "reaction_energies_eV (negative is downhill)": [{"reaction": "1/2 H₂(g) → H(surface)", "mean_from_the_starting_surface": {"r²SCAN+rVV10": -0.65, "RPBE": -0.54, "rev-vdW-DF2": -0.6, "HSE06": -0.66}, "methods_on_its_sign": "they agree", "mean_from_24_to_32_in_the_cell": {"r²SCAN+rVV10": -0.1, "RPBE": -0.15, "rev-vdW-DF2": -0.09, "HSE06": -0.14}}, {"reaction": "H(g) → H(surface)", "mean_from_the_starting_surface": {"r²SCAN+rVV10": -2.98, "RPBE": -2.83, "rev-vdW-DF2": -3.02, "HSE06": -2.92}, "methods_on_its_sign": "they agree"}], "taking_off_an_atom": {"about": "The energy to take one atom of the surface into the gas, alone or with ligands from within 5 Å. PET-MAD-S ranked up to 12 unlike atoms that have enough within that reach, mostly with only their own and the nearest others, and DFT relaxed what the easiest of those left behind. That had no further search, so each value is an upper bound on its reaction's energy in this cell. A lone atom was taken from a modified site. Bonds and moves are net changes, since a like atom can drop into the hole. Only these products were tried.", "from_this_surface": [{"leaves_as": "SiH₃(g)", "its_unpaired_electrons_in_r²SCAN+rVV10": 1, "energy_eV": {"r²SCAN+rVV10": 3.75, "RPBE": 3.38, "rev-vdW-DF2": 3.87, "HSE06": 3.71}, "methods_on_the_sign": "they agree", "bonds_cut": {"C–Si": 1}, "its_ligands": "It had 3 of its 3 ligands already.", "atoms_tried": 5, "largest_move_of_the_rest_Å": 0.73}, {"leaves_as": "SiH₄(g)", "its_unpaired_electrons_in_r²SCAN+rVV10": 0, "energy_eV": {"r²SCAN+rVV10": 2.41, "RPBE": 1.77, "rev-vdW-DF2": 2.24, "HSE06": 2.23}, "methods_on_the_sign": "they agree", "bonds_cut": {"C–Si": 1, "Si–H": 1}, "its_ligands": "It had 3 of its 4 ligands, and took 1 from other atoms.", "atoms_tried": 4, "largest_move_of_the_rest_Å": 1.95}, {"leaves_as": "CH₄(g)", "its_unpaired_electrons_in_r²SCAN+rVV10": 0, "energy_eV": {"r²SCAN+rVV10": 2.31, "RPBE": 1.63, "rev-vdW-DF2": 2.04, "HSE06": 2.06}, "methods_on_the_sign": "they agree", "bonds_cut": {"Si–H": 2, "C–Si": 2}, "net_bonds_gained_by_the_rest": {"Si–Si": 1}, "its_ligands": "It had 2 of its 4 ligands, and took 2 from other atoms.", "atoms_tried": 4, "largest_move_of_the_rest_Å": 4.64}], "from_the_starting_surface": [{"leaves_as": "Si(g)", "its_unpaired_electrons_in_r²SCAN+rVV10": 2, "energy_eV": {"r²SCAN+rVV10": 7.31, "RPBE": 6.17, "rev-vdW-DF2": 6.78, "HSE06": 7.17}, "methods_on_the_sign": "they agree", "bonds_cut": {"C–Si": 3}, "net_bonds_gained_by_the_rest": {"C–C": 2, "C–Si": -2}, "atoms_tried": 3, "largest_move_of_the_rest_Å": 2.42, "with_the_rest_in_its_lowest_known_form": {"about": "Another calculation reached a lower structure of the remaining atoms, by taking SiS off the surface with added S (1 in the cell). Getting there from this one may take several hops, which weren't calculated.", "energy_eV": {"r²SCAN+rVV10": 7.08, "RPBE": 5.91, "rev-vdW-DF2": 6.54, "HSE06": 6.98}}}]}, "the_modified_layer": {"about": "All in r²SCAN+rVV10, as means over each group. For the surface's own atoms, two numbers are the values before and after the modification. Bonds are judged by distance. A back bond joins two of the starting surface's atoms, other than H and terminal groups, and counts as broken once it's 25% longer or another atom has gone into it. ICOHP (more negative for a stronger covalent bond, and not a bond energy) and the bond order ICOBI come from our DFT code's own, still provisional projection, and compare only between bonds of the same elements. Bader's charges are left out where their basins are in doubt. Löwdin's depend on the projection, and show only trends.", "added_atoms": [{"atoms": "16 H, bonded to 1 Si", "height_over_those_Å": 0.75, "Bader_charge_e": -0.7, "Löwdin_charge_e": -0.12, "H–Si": {"length_Å": 1.49, "ICOHP_eV": -6.16, "ICOBI": 0.92}}, {"atoms": "14 H, bonded to 1 C", "height_over_those_Å": 0.57, "Bader_charge_e": 0.02, "Löwdin_charge_e": 0.2, "H–C": {"length_Å": 1.093, "ICOHP_eV": -8.51, "ICOBI": 0.9}}, {"atoms": "2 H, bonded to 1 C, with at least one of those over 0.6 Å above it", "height_over_those_Å": -0.75, "Bader_charge_e": 0.02, "Löwdin_charge_e": 0.19, "H–C": {"length_Å": 1.094, "ICOHP_eV": -8.4, "ICOBI": 0.92}}], "lowest_and_highest_added_atom_over_the_starting_top_Å": [-0.75, 4.86], "mean_distance_to_the_nearest_like_added_atom_Å": {"H": 2.09}, "the_surface's_atoms": [{"atoms": "8 C, bonded to 1 H of the added atoms", "rise_Å": -0.02, "Bader_charge_e": [-2.82, -2.2], "change_of_Löwdin_charge_e": 0.08, "back_bonds_an_atom": {"before": 3.5, "kept": 2.8, "broken": 0.8, "new": {"Si": 0.2}}, "kept_back_bonds": {"to": "Si", "length_Å": [1.849, 1.868], "ICOHP_eV": [-7.7, -7.32], "ICOBI": [0.9, 0.85]}}, {"atoms": "2 C, bonded to 2 H of the added atoms", "rise_Å": 0.03, "Bader_charge_e": [-2.78, -1.49], "change_of_Löwdin_charge_e": 0.2, "back_bonds_an_atom": {"before": 3.0, "kept": 2.0, "broken": 1.0}, "kept_back_bonds": {"to": "Si", "length_Å": [1.817, 1.873], "ICOHP_eV": [-8.15, -7.3], "ICOBI": [0.957, 0.874]}}, {"atoms": "2 lifted C, bonded to 2 H of the added atoms", "rise_Å": 2.21, "Bader_charge_e": [-2.74, -1.48], "change_of_Löwdin_charge_e": 0.17, "back_bonds_an_atom": {"before": 3.0, "kept": 1.0, "broken": 2.0, "new": {"Si": 1.0}}, "kept_back_bonds": {"to": "Si", "length_Å": [1.772, 1.87], "ICOHP_eV": [-8.88, -6.62], "ICOBI": [1.057, 0.92]}}, {"atoms": "6 Si, bonded to 1 H of the added atoms", "rise_Å": 0.14, "Bader_charge_e": [2.81, 2.88], "change_of_Löwdin_charge_e": -0.17, "back_bonds_an_atom": {"before": 3.3, "kept": 3.0, "broken": 0.3}, "kept_back_bonds": {"to": "C", "length_Å": [1.823, 1.875], "ICOHP_eV": [-8.06, -7.12], "ICOBI": [0.957, 0.86]}}, {"atoms": "2 lifted Si, bonded to 2 H of the added atoms", "rise_Å": 1.87, "Bader_charge_e": [2.74, 2.84], "change_of_Löwdin_charge_e": -0.28, "back_bonds_an_atom": {"before": 3.0, "kept": 0.0, "broken": 3.0, "new": {"C": 2.0}}}, {"atoms": "2 lifted Si, bonded to 3 H of the added atoms", "rise_Å": 4.0, "Bader_charge_e": [2.76, 2.81], "change_of_Löwdin_charge_e": -0.49, "back_bonds_an_atom": {"before": 3.0, "kept": 1.0, "broken": 2.0}, "kept_back_bonds": {"to": "C", "length_Å": [1.772, 1.87], "ICOHP_eV": [-8.88, -6.62], "ICOBI": [1.057, 0.92]}}], "broken_back_bonds_in_the_cell": 12}, "levels_eV": {"about": "The edges are the highest filled and lowest empty levels on the mesh, from the vacuum over the top face. The whole slab's are often states of its untreated back, so the upper half's take only levels with a third or more of their weight above about the starting slab's middle, and can jump by 1 eV or more as a level crosses that share. They are a thin slab's, which may be surface states, and aren't the bulk's ionisation energy or electron affinity.", "edges": {"r²SCAN+rVV10": {"before": {"whole_slab": [-5.64, -4.63], "upper_half": [-5.64, -4.63]}, "after": {"whole_slab": [-5.16, -3.84], "upper_half": [-5.84, -2.32]}}, "HSE06": {"before": {"whole_slab": [-5.95, -4.39], "upper_half": [-5.95, -4.39]}, "after": {"whole_slab": [-5.53, -3.64], "upper_half": [-6.25, -2.1]}}}, "rise_of_the_vacuum_level_over_the_held_atoms'_potential": {"r²SCAN+rVV10": -0.63, "RPBE": -0.53, "rev-vdW-DF2": -0.66, "HSE06": -0.59}}, "other_structures": {"others_that_r²SCAN+rVV10_relaxed_to_within_0.01_to_0.2_eV_a_cell": 7, "some_with_other_sites_or_bonds (which needn't be the next lowest)": [{"r²SCAN+rVV10_energy_above_this_one_eV_a_cell": 0.0, "added_atoms": "16 H bonded to 1 C; 14 H bonded to 1 Si; 2 H bonded to 1 Si, with at least one of those over 0.6 Å above it. Broken bonds of the surface's own: 12. New ones: 4."}]}, "structure": {"about": "Relaxed in r²SCAN+rVV10, in Cartesian Å, and without its 64 deepest atoms.", "cell": [[10.652, 0.0, 0.0], [0.0, 10.068, 0.0], [0.0, 0.0, 29.0]], "added": ["H 6.39 1.24 16.15", "H 1.09 1.23 16.14", "H 6.80 9.06 15.37", "H 1.46 9.05 15.36", "H 8.46 0.70 15.03", "H 3.14 0.67 15.00", "H 0.75 3.55 13.99", "H 6.08 3.55 13.99", "H 10.49 0.65 13.44", "H 5.17 0.65 13.44", "H 2.64 2.86 12.71", "H 7.97 2.86 12.70", "H 6.69 0.21 12.66", "H 1.35 0.22 12.65", "H 4.63 5.39 12.49", "H 9.96 5.39 12.49", "H 2.48 8.04 12.49", "H 7.81 8.04 12.49", "H 4.85 7.49 12.15", "H 10.17 7.49 12.15", "H 7.64 5.29 12.13", "H 2.31 5.29 12.13", "H 10.46 9.09 11.56", "H 5.14 9.09 11.56", "H 4.56 2.65 11.53", "H 9.88 2.65 11.53", "H 3.33 0.46 10.94", "H 8.66 0.46 10.94", "H 5.72 0.32 10.55", "H 0.39 0.32 10.55", "H 8.44 2.79 10.54", "H 3.12 2.79 10.54"], "others": ["Si 7.00 0.43 15.06", "Si 1.67 0.42 15.05", "C 6.24 0.87 13.41", "C 0.91 0.87 13.40", "Si 1.17 2.64 12.88", "Si 6.50 2.65 12.88", "C 5.54 3.10 11.34", "C 0.21 3.10 11.34", "C 5.30 8.05 11.32", "C 10.63 8.05 11.32", "Si 7.10 7.54 11.27", "Si 1.78 7.53 11.27", "Si 5.36 4.97 11.26", "Si 0.04 4.97 11.26", "C 7.10 5.66 11.24", "C 1.78 5.66 11.24", "Si 4.43 7.52 9.74", "Si 9.76 7.52 9.74", "C 4.46 5.63 9.74", "C 9.78 5.63 9.74", "C 2.66 8.17 9.74", "C 7.99 8.17 9.74", "Si 2.68 5.03 9.72", "Si 8.00 5.03 9.72", "Si 0.91 2.50 9.71", "Si 6.23 2.50 9.71", "Si 2.66 10.04 9.70", "Si 7.99 10.04 9.70", "C 6.25 0.64 9.65", "C 0.92 0.64 9.65", "C 2.64 3.17 9.64", "C 7.97 3.17 9.64", "C 5.32 8.16 8.20", "C 10.65 8.16 8.20", "Si 1.77 7.54 8.19", "Si 7.10 7.54 8.19", "C 1.79 5.65 8.19", "C 7.11 5.65 8.19", "Si 0.01 5.02 8.19", "Si 5.34 5.02 8.19", "C 3.56 0.61 8.18", "C 8.88 0.61 8.18", "C 0.00 3.14 8.18", "C 5.33 3.14 8.18", "Si 5.32 10.05 8.17", "Si 10.65 10.05 8.17", "Si 3.56 2.51 8.16", "Si 8.89 2.51 8.16"]}, "run_times": ["r²SCAN+rVV10 relaxation of the starting surface in our DFT code, with other functionals' single points (112 atoms): 855 s on 16 vCPUs (Intel Xeon).", "r²SCAN+rVV10 relaxations of a gas in our DFT code, with other functionals' single points, 6 runs (1 to 5 atoms): 29 to 470 s each on 8 vCPUs (AMD EPYC).", "relaxations with the treatment undone, on the learned potential PET-MAD-S (1.6): 50 s on 16 vCPUs (Intel Xeon).", "r²SCAN+rVV10 relaxations of the surfaces that products leave behind, in our DFT code, with other functionals' single points, 2 runs (111 to 139 atoms): 3,452 to 4,092 s each on 16 vCPUs (AMD EPYC, Intel Xeon).", "HSE06 single points in our DFT code, from r²SCAN+rVV10's states, 2 runs (112 to 139 atoms): 55 to 131 s each on one H100.", "basin hopping on the learned potentials PET-MAD-XS and PET-MAD-S (1.6), 2 runs (144 atoms): 2,920 to 3,883 s each on 16 vCPUs (Intel Xeon).", "random changes to structures, with no calculation, 2 runs: 8 to 13 s each on 4 vCPUs (AMD EPYC).", "relaxations with a learned potential, and not DFT, 3 runs (144 atoms): 4 to 39 s each on one shared H100.", "r²SCAN+rVV10 relaxations of a coverage's candidates in our DFT code, with other functionals' single points (144 atoms): 7,578 s on 16 vCPUs (Intel Xeon).", "a look for atoms to remove, on the learned potential PET-MAD-S (1.6): 228 s on 16 vCPUs (AMD EPYC 9755)."]}